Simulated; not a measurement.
{"formula": "NaNdTiO4", "space_group": "P4/nmm", "property": "quasiparticle band gap", "method": {"name": "G₀W₀ from r²SCAN with our DFT code's correction for the incomplete basis, without phonons or spin–orbit coupling", "program": "Our DFT code, with the basis correction from", "known_error": "In our tests on 28 compounds of Ti, V or Cr, G₀W₀ from r²SCAN with the basis correction and the self-energy's diagonal alone missed 9 measured band gaps by 0.3 eV on average (by 6% in the median) and by 0.9 at worst, and was too wide in 7 and too narrow in 2. It lay from 0.27 eV below to 2.61 eV above the 19 measured optical gaps, which excitons can lower, and differed from them by 32% in the median. Spin–orbit coupling was included in 24 of those tests."}, "notes": ["Excitons absorb light below this gap: by some tens of meV in a covalent semiconductor, by up to several tenths of an eV in an oxide, and by 1 to 4 eV where molecular ions or separate groups, such as NO₂⁻ or VO₄³⁻, hold them.", "Coordinates of k are in the reciprocal axes of the conventional cell.", "The remaining notes are on the crystal's structure and ground state.", "Nd is calculated as trivalent, with its 4f electrons held in the core, so their moment and levels are left out. Its PAW file is pslibrary's, regenerated with an added f projector that was set by agreement with VASP."], "caution": "Some of these results are doubtful; see the notes after them.", "structure": {"origin_choice": 2, "cell": {"a": 3.722, "c": 13.024}, "sites": [["Na", "2c", 0.25, 0.25, 0.0825], ["Nd", "2c", 0.25, 0.25, 0.3912], ["Ti", "2c", 0.25, 0.25, 0.773], ["O", "2c", 0.25, 0.25, 0.5704], ["O", "2c", 0.25, 0.25, 0.9071], ["O", "4f", 0.75, 0.25, 0.2645]], "relaxed_in": "r²SCAN", "starting_structure": "a calculated one from the Materials Project"}, "values": {"band_gap_eV": 4.63, "gap_type": "indirect", "valence_top_at": "M", "conduction_bottom_at": "Z", "least_direct_gap_eV": 4.74, "least_direct_gap_at": "Γ", "numerical_error_eV": 0.25, "quasiparticle_weight_at_valence_top": 0.76, "quasiparticle_weight_at_conduction_bottom": 0.76, "gap_between_the_same_states_in_r²SCAN_eV": 3.06, "gap_between_the_same_states_with_bare_exchange_eV": 15.6}, "ground_state": {"method": "r²SCAN", "program": "our DFT code", "energy_above_hull_meV_per_atom": 0, "band_gap_eV": 3.04, "magnetic_order_without_4f_moments": "none"}, "notes_on_the_results": {"notes": ["In r²SCAN the valence-band top is at a point near k = (0.15, 0, 0), where G₀W₀'s band is too near its own top to tell which is higher.", "On 36 k-points, with the screening and the empty bands cut off at 100 eV, G₀W₀'s gap is an unconverged 4.66 eV between the final edge states. Extrapolating the mesh, from 16 and 36 points, changes that by −0.01 eV. Our DFT code's own correction for the incomplete basis, taken from two further runs on that finer mesh, one without it and one with it and with the program's own choice of bands and screening cutoff, changes it by −0.02 eV. An edge lies between the mesh's points, where the correction is interpolated. The numerical error is about ±0.25 eV, mostly from the basis. The basis's share of that error isn't measured for this crystal, but is taken as 40% of the correction, and at least 0.25 eV.", "The compact d levels of Ti converge very slowly with the basis in GW, so where they form a band edge, the gap rests on our DFT code's correction for that basis, and may be off by a few tenths of an eV. Its accuracy isn't established for Ti, where the error may be larger.", "The 4f electrons of Nd are held in the core, so this is the gap between the other bands, and any 4f level inside it is missed.", "As is usual, this G₀W₀ takes only the self-energy's diagonal, and linearises the quasiparticle equation. The weights Z are from the runs without the basis correction.", "Our DFT code gives the quasiparticle levels and their correction for the basis, and our own scripts extrapolate them in k-points and interpolate them onto a denser mesh of k-points."]}, "run_times": {"this_property": ["Our DFT code, G₀W₀@r²SCAN quasiparticle energies with their ground state, 2 runs (14 atoms, 466 bands, 100 eV screening cutoff): 36 s (16 k-points) and 60 s (36 k-points) on 4 vCPUs (Intel Xeon).", "Our DFT code, r²SCAN single point with band energies (14 atoms, 50 k-points, bands at 10 k-points): 10 s on 4 vCPUs (Intel Xeon).", "Our DFT code, G₀W₀@r²SCAN quasiparticle energies without the basis correction, with their ground state (14 atoms, 36 k-points, 466 bands, 100 eV screening cutoff): 44 s on 4 vCPUs (Intel Xeon).", "Our DFT code, G₀W₀@r²SCAN quasiparticle energies with the basis correction, with their ground state (14 atoms, 36 k-points, 336 bands, 101 eV screening cutoff): 43 s on 4 vCPUs (Intel Xeon).", "Together these used 13 vCPU-minutes."]}}